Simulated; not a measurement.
{"formula": "Ta3S2", "space_group": "Aem2", "property": "band gap", "method": {"name": "HSE06, without phonons or spin–orbit coupling, but for the values that name the coupling", "program": "dft", "known_error": "In our tests HSE06 closed several narrow gaps, of up to 0.3 eV, and an optical one of 0.75 eV. A zero can also be false where the real crystal has a lower symmetry."}, "notes": ["The calculation keeps the crystal's symmetry, so it could miss a gap that needs orbitals or charges to order, or atoms to pair."], "caution": "The crystal's structure or ground state is in some doubt; see the notes after the results.", "values": {"band_gap_eV": 0.0, "band_gap_with_spin_orbit_eV": 0.0}, "structure": {"cell": {"a": 7.498, "b": 17.325, "c": 5.645}, "sites": [["Ta", "4c", 0.0055, 0.25, 0], ["Ta", "4c", 0.3423, 0.25, 0.2668], ["Ta", "8d", 0.1045, 0.1082, 0.2519], ["Ta", "8d", 0.2802, 0.1669, 0.7446], ["S", "8d", 0.1717, 0.0412, 0.8774], ["S", "8d", 0.4154, 0.1172, 0.375]], "relaxed_in": "r²SCAN", "starting_structure": "a measured one from the Crystallography Open Database"}, "ground_state": {"method": "r²SCAN", "program": "dft", "energy_above_hull_meV_per_atom": 0, "band_gap_eV": 0.0, "band_gap_with_spin_orbit_eV": 0.0, "magnetic_order": "none"}, "notes_on_the_results": {"notes": ["The bands touch, cross or nearly do, so any gap is under 0.05 eV.", "The band edges aren't followed once the gap has closed, so how far the bands overlap or have crossed is unknown.", "When HSE06 is made self-consistent with spin–orbit coupling, any gap is still under 0.05 eV.", "The remaining notes are on the crystal's structure and ground state.", "The ground state's bands, in r²SCAN, touch or overlap only slightly, and that functional can close a real gap."]}, "run_times": {"this_property": ["HSE06 single point with band energies (20 atoms, 48 k-points, bands at 5 k-points): 5.0 min on 16 vCPUs (AMD EPYC).", "HSE06 single point (20 atoms, 48 k-points): 4.5 min on 16 vCPUs (AMD EPYC).", "HSE06+SOC single point with band energies (20 atoms, 48 k-points, bands at 4 k-points): 2.0 h on 16 vCPUs (AMD EPYC).", "Together these used 34 vCPU-hours."]}}